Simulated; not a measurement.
{"formula": "CrTa2O6", "space_group": "P2_1/c", "property": "magnetic ordering temperature, exchange couplings and magnons", "method": {"name": "r²SCAN+U (U = 1 eV on Cr) fit to collinear orders' energies, with a classical Monte Carlo", "program": "The DFT code and UppASD 6.0.2", "known_error": "On oxides and fluorides with a U it was mostly too low, and came within a quarter of the measured ordering temperature for 7 of 9 in our first test but only 1 of 11 in a second, where it gave 0.1 to 2 times the measured one, and it was far too high for a ferromagnetic iodide."}, "notes": ["The couplings are from the energies of collinear orders, with the relaxed crystal held. 19 runs were made, in cells of up to 72 atoms. The k-meshes have 24 to 54 points.", "The magnons are from linear spin-wave theory without anisotropy.", "The Curie–Weiss temperature is much rougher than an ordering temperature, and can have the wrong sign where couplings compete.", "A coupling's neighbours are the number of such pairs that an atom of its first site has, on average.", "With the same couplings, quantum spins S would have mean-field and Curie–Weiss temperatures (S + 1)/S times as large as these classical ones.", "With a U the couplings and magnons may still be too strong. Classical spins order too low, which can hide that in the temperature.", "The values leave out spin–orbit coupling.", "The remaining notes are on the crystal's structure and ground state.", "In our tests on oxides, the gap in r²SCAN with a U missed measured ones by 0.5 eV on average, and was about as often too wide as too narrow.", "r²SCAN+U can choose the wrong magnetic order, or give one to a crystal that really has none.", "With a U, an order of the d orbitals can distort a crystal far more than it really does."], "caution": "Some of these results are doubtful; see the notes after them.", "structure": {"cell": {"a": 4.748, "b": 4.756, "c": 10.318, "beta": 116.14}, "sites": [["Cr", "2a", 0, 0, 0], ["Ta", "4e", 0.3322, 0.0163, 0.3326], ["O", "4e", 0.0266, 0.1867, 0.8264], ["O", "4e", 0.3103, 0.6893, 0.9989], ["O", "4e", 0.3912, 0.226, 0.1839]], "relaxed_in": "r²SCAN+U (U = 1 eV on Cr)", "starting_structure": "a calculated one from the Materials Project"}, "values": {"neel_temperature_K": 30, "mean_field_temperature_K": 39, "curie_weiss_temperature_K": 12, "model_keeps_the_order": true, "magnon_bandwidth_meV": 7.3, "fastest_magnon_speed_km_per_s": 1.7, "slowest_magnon_speed_km_per_s": 1.2, "mean_spins_with_what_they_induce_μB": {"Cr": 4.0}, "chief_couplings": [{"pair": "Cr–Cr", "distance_Å": 4.75, "neighbours": 2, "spins": "parallel", "J_meV": 0.56}, {"pair": "Cr–Cr", "distance_Å": 4.75, "neighbours": 2, "spins": "parallel", "J_meV": 0.48}, {"pair": "Cr–Cr", "distance_Å": 5.68, "neighbours": 4, "spins": "opposed", "J_meV": -0.38}, {"pair": "Cr–Cr", "distance_Å": 5.76, "neighbours": 4, "spins": "opposed", "J_meV": -0.5}, {"pair": "Cr–Cr", "distance_Å": 6.72, "neighbours": 2, "spins": "parallel", "J_meV": 2.2}]}, "measured": ["The measured magnetic order is antiferromagnetic, at 6 K, by neutron diffraction, on a powder (Saes et al., Journal of Solid State Chemistry, 1998).", "The measured Néel temperature is 10.3 K, by neutron diffraction, on a powder (Saes et al., Journal of Solid State Chemistry, 1998).", "The measured Weiss temperature is −30 K, from the magnetic susceptibility, on a powder (Saes et al., Journal of Solid State Chemistry, 1998).", "A real order can be non-collinear, or repeat over a longer distance than any of the few arrangements that are calculated.", "A measured Weiss temperature is the intercept of a fit, and depends on the range that is fitted and on the crystal field as well as on the exchange.", "Measured: Curie-Weiss temperature -30 K (from the magnetic susceptibility, on a powder)."], "ground_state": {"method": "r²SCAN+U", "program": "dft", "energy_above_hull_meV_per_atom": 22, "magnetic_order": "antiferromagnetic"}, "notes_on_the_results": {"notes": ["They are fitted to E = −Σ J e·e over pairs of unit vectors, so a positive J favours parallel spins. There are 7 couplings, out to 8.9 Å, which take in those of longer bonds. Of the couplings, 2 are too small to tell from none, and taken as none. The fit has no separate term for 2 bonds within that reach, the shortest at 6.72 Å, so their couplings are either missing or taken in by others. The fit misses the energies by 0.25 meV per spin, where those energies span 7.3 meV per spin. So large a misfit could hide weak couplings that matter, so the results are rough.", "All of one atom's couplings add up to: Cr +9.99 meV. In such a sum each counts as positive where it favours this order. In the model, parallel spins lie 3.5 meV per spin above this order, with the structure held.", "In the model this order is stable against every small turn, so no spiral, canting or other order lies lower.", "The remaining notes are on the crystal's structure and ground state.", "The crystal's relaxation began in space group C2/m with 18 atoms in the primitive cell, and didn't keep that symmetry.", "The lowest calculated mixture of competing phases rests on the fitted energy of Cr, with which that metal's compounds are usually off by 0.1 eV for each of its atoms, and seldom by over 0.3. Alloys and other metal-rich compounds of Cr are left out in r²SCAN+U, and one of them might lower the mixture."]}, "run_times": {"this_property": ["r²SCAN+U single point, 19 runs (spin-polarised): from 19 s (36 atoms, 54 k-points) to 96 s (72 atoms, 3×3×3 k-mesh) on 16 vCPUs, summing to 18 min.", "UppASD, classical Heisenberg Monte Carlo temperature scan with the model's ground state and spin waves (4 spins and 28 couplings per cell, supercells of some thousands of spins): 14 s on 16 vCPUs (Intel Xeon).", "Together these used 4.9 vCPU-hours."]}}